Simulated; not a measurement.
{"formula": "ScMn3Rh3P4", "space_group": "P-6m2", "property": "relaxed structure and formation energy", "method": {"name": "r²SCAN", "program": "dft", "known_error": "On magnetic metals in our tests, it missed measured formation enthalpies by 0.08 eV per atom and volumes by 2% on average. Its competing phases and elements may have used any of our builds. Put on one zero, their energies agreed within 0.13 meV per atom in nine of ten, but about one magnetic run in fifty ended in another state."}, "notes": ["A learned potential took the relaxation's first steps, and DFT finished it. No distortion of lower symmetry was looked for, except any that an order of spins or orbitals brings, so the crystal may be unstable against one.", "The hull is built from a list of measured and predicted phases of these elements, in the same method. Most of those were relaxed by a learned potential and then loosely by DFT, which in a few left the potential's cell as it was.", "In our tests the cohesive energies of 22 transition metals missed by 0.4 eV per atom on average, and a compound carries its elements' errors in proportion.", "The states at the Fermi level are averaged over about 0.1 eV.", "A label such as P1 counts that element's sites, in the structure's order.", "Our list of phases has no other structure of this formula, so none was compared.", "r²SCAN can give a metal moments that are too large, or that the real one lacks, and can choose the wrong order."], "structure": {"cell": {"a": 7.021, "c": 3.588}, "sites": [["Sc", "1a", 0, 0, 0], ["Mn", "3j", 0.539, 0.461, 0], ["Rh", "3k", 0.1983, 0.8017, 0.5], ["P", "1c", "1/3", "2/3", 0], ["P", "3k", 0.8209, 0.1791, 0.5]], "relaxed_in": "r²SCAN", "before_relaxation": {"source": "a calculated one, made by putting other elements into a structure from the Materials Project or the Crystallography Open Database and relaxing it with the learned potential PET-OMat", "space_group": "P-6m2", "cell": {"a": 6.916, "c": 3.526}, "sites": [["Sc", "1a", 0, 0, 0], ["Mn", "3j", 0.5405, 0.4595, 0], ["Rh", "3k", 0.1957, 0.8043, 0.5], ["P", "1c", "1/3", "2/3", 0], ["P", "3k", 0.8089, 0.1911, 0.5]]}}, "values": {"formation_energy_eV_per_atom": -0.91, "energy_above_hull_meV_per_atom": 14, "cohesive_energy_eV_per_atom": 4.87, "band_gap_eV": 0.0, "states_at_fermi_level_per_eV_per_atom": 0.14, "unenhanced_sommerfeld_coefficient_mJ_per_K2_per_mol_of_atoms": 0.32, "density_g_per_cm3": 6.96, "volume_Å3_per_atom": 13.93, "magnetic_order": "antiferromagnetic", "kind_of_order_is_decided_in_this_method": true, "net_moment_μB_per_formula_unit": 0.0, "dimensions_of_bonding": 3, "is_polar": false, "nearest_neighbours_Å": {"Rh–P": 2.3, "Mn–P": 2.5, "Sc–P": 2.82}, "neighbours": {"Sc": "6 P at 2.82 Å, 6 Rh at 3.01 Å, 6 Mn at 3.54 Å and 2 Sc at 3.59 Å [ScP₆ trigonal prism]", "Mn": "5 P at 2.50 Å, 2 Mn at 2.69 Å and 4 Rh at 2.84 Å", "Rh": "4 P (2 at 2.30 and 2 at 2.43 Å), 4 Mn at 2.84 Å, 2 Rh at 2.84 Å and 2 Sc at 3.01 Å [RhP₄ tetrahedron, angles 95 to 113°]", "P1": "6 Rh at 2.43 Å and 3 Mn at 2.50 Å", "P2": "2 Rh at 2.30 Å, 4 Mn at 2.50 Å and 2 Sc at 2.82 Å"}, "lowest_mixture_of_other_formulas": [{"formula": "MnRhP", "space_group": "Pnma", "share_of_atoms": 0.818, "formation_energy_eV_per_atom": -0.752, "structure_is_by_analogy": true}, {"formula": "ScP", "space_group": "Fm-3m", "share_of_atoms": 0.182, "formation_energy_eV_per_atom": -1.693, "structure_is_from": "the Materials Project"}], "energy_above_that_mixture_meV_per_atom": 14}, "notes_on_the_results": {"notes": ["Through its 6 P, Sc shares faces with 2 Sc, edges with 6 Mn and 6 Rh, and corners with 12 Mn. Through its 5 P, Mn shares edges with 2 Sc, 4 Mn and 4 Rh, and corners with 4 Sc, 6 Mn (Mn–P–Mn 120 to 128°) and 6 Rh. Through its 4 P, Rh shares edges with 2 Sc, 4 Mn and 2 Rh, and corners with 6 Mn and 8 Rh (Rh–P–Rh 95 to 141°).", "The formation energy is relative to hcp Sc (ferromagnetic in r²SCAN, unlike the real metal; the moments lower that metal by about 40 meV per Sc atom), antiferromagnetic δ-Mn (lower in r²SCAN than its usual form), fcc Rh and black P (measured enthalpies usually start from red P or else from white P, which lies higher).", "It has no gap, as the valence and conduction bands overlap, by at least 0.21 eV."]}, "run_times": {"relaxation_and_ground_state": ["r²SCAN single point, 6 runs (spin-polarised): from 13 s (11 atoms, 112 k-points) to 57 s (11 atoms, 686 k-points) on 4 vCPUs (Intel Xeon), summing to 2.9 min.", "r²SCAN single point, 7 runs (22 atoms, spin-polarised): from 17 s (5×5×5 k-mesh, light settings) to 25 s (180 k-points, light settings) on 16 vCPUs (AMD EPYC), summing to 2.4 min.", "r²SCAN relaxation, 3 runs (spin-polarised): from 19 s (11 atoms, 396 k-points, 9 steps) to 43 s (22 atoms, 162 k-points, 6 steps) on 16 vCPUs (AMD EPYC), summing to 89 s.", "r²SCAN single point with band energies, 4 runs (22 atoms, 7×7×7 k-mesh, spin-polarised): from 28 s (bands at 6 k-points) to 1.8 min (bands at 230 k-points) on 16 vCPUs (AMD EPYC), summing to 3.7 min.", "Together these used 2.2 vCPU-hours."]}}